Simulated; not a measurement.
{"formula": "Ag2GeS3", "space_group": "Cmc2_1", "property": "relaxed structure and ground state", "method": {"name": "r²SCAN+D4", "program": "dft", "in_general": "The crystal is relaxed with density functional theory in a plane-wave PAW code, using r²SCAN+D4, with spin. That is r²SCAN, a meta-GGA functional, with the D4 correction for dispersion forces. DFT starts from a learned potential's guess (PET-MAD or PET-OMat) where that lies near the starting structure, and from the starting structure too where the guess goes far. A few collinear magnetic orders are tried wherever a moment survives, and the relaxation keeps the starting symmetry unless such an order lowers it. All this is at 0 K, for perfectly ordered crystals, without zero-point energy, spin–orbit coupling or a Hubbard U. D4 adds an attraction between pairs of atoms, whose strength goes by their elements, their numbers of neighbours and their estimated charges, and a term for triples. For many elements the pairs' strength can change abruptly with the number of neighbours, which put steps of up to 40 meV per atom in the energies of their measured crystals as we scaled the cells. Such steps turned up with Be, Na, Mg, K, Ca, Cr, Mn, Fe, Co, Ni, Rb, Sr, Tc, Ru, Pd, In, Sn, Cs, Ba, Eu, Re, Os, Tl and Pb, though seldom with some of them. Smaller ones, of up to about 7 meV per atom, also turned up with some of the other elements, most often Mo and W."}, "values": {"volume_Å3_per_atom": 22.02, "density_g_per_cm3": 4.83, "formation_energy_eV_per_atom": -0.295, "band_gap_eV": 0.96, "least_direct_gap_eV": 1.17, "magnetic_order": "none"}, "structure": {"cell": {"a": 11.723, "b": 7.02, "c": 6.421}, "sites": [["Ag", "8b", 0.1536, 0.1448, 0], ["Ge", "4a", 0, 0.3413, 0.4712], ["S", "4a", 0, 0.3585, 0.8348], ["S", "8b", 0.1575, 0.1969, 0.3882]], "relaxed_in": "r²SCAN+D4", "starting_structure": "a calculated one from the Materials Project", "before_relaxation": {"space_group": "Cmc2_1", "cell": {"a": 11.824, "b": 7.03, "c": 6.446}, "sites": [["Ag", "8b", 0.1554, 0.1498, 0], ["Ge", "4a", 0, 0.3392, 0.4721], ["S", "4a", 0, 0.3598, 0.8358], ["S", "8b", 0.1563, 0.1938, 0.3896]]}}, "notes_on_the_results": {"notes": ["Relaxed Ag₂GeS₃: space group Cmc2_1, 12 atoms in the primitive cell, 22.02 Å³ per atom, 4.83 g/cm³", "Neighbours: Ag has 4 S at 2.50 to 2.58 Å [AgS₄ tetrahedron, angles 101 to 117°]. Ge has 4 S (2 at 2.17, 1 at 2.28 and 1 at 2.34 Å) [GeS₄ tetrahedron, angles 106 to 116°]. S1 has 2 Ge at 2.28 and 2.34 Å (116° apart) and 2 Ag at 2.57 Å. S2 has 1 Ge at 2.17 Å and 3 Ag (1 at 2.50, 1 at 2.52 and 1 at 2.58 Å). The shortest Ag–Ag distance is 3.60 Å, Ag–Ge 3.78 Å and Ge–Ge 3.91 Å.", "Formation energy: −0.295 eV per atom, from fcc Ag (space group Fm-3m), Ge (space group Fd-3m) and orthorhombic S₈ (space group Fddd).", "Magnetism: no moments survive from a start with parallel spins.", "Band gap (r²SCAN+D4): 0.96 eV, indirect, from a point near k = (1, 0.17, 0) to Γ. The least direct gap is 1.17 eV, at Γ. Here k is in the reciprocal axes of the conventional cell."]}, "run_times": {"this_calculation": ["r²SCAN+D4 single point, 3 runs (12 atoms): from 32 s (36 k-points, spin-polarised) to 82 s (192 k-points) on 4 vCPUs (Intel Xeon), summing to 2.5 min.", "r²SCAN+D4 relaxation (12 atoms, 72 k-points, 7 steps): 10 s on 16 vCPUs (Intel Xeon).", "r²SCAN+D4 single point with band energies (12 atoms, 96 k-points, bands at 96 k-points): 15 s on 16 vCPUs (Intel Xeon).", "r²SCAN+D4 single point with band energies (12 atoms, 96 k-points, bands at 11 k-points): 29 s on 4 vCPUs (Intel Xeon).", "Together these used 19 vCPU-minutes."]}}